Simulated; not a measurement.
{"formula": "MoMnRuAl", "space_group": "F-43m", "property": "magnetic ordering temperature, exchange couplings and magnons", "method": {"name": "r²SCAN linear response, with a classical Monte Carlo", "program": "The DFT code and UppASD 6.0.2"}, "notes": ["The spins are turned slightly, with all the electrons free to relax, and the energy is mapped on E = −Σ J e·e over pairs of unit vectors, so a positive J favours parallel spins.", "The model leaves out anisotropy, which can hold a collinear order against a small gain.", "The Curie–Weiss temperature is much rougher than an ordering temperature, and can have the wrong sign where couplings compete.", "A coupling's neighbours are the number of such pairs that an atom of its first site has, on average.", "The remaining notes are on the crystal's structure and ground state.", "r²SCAN can give a metal moments that are too large, or that the real one lacks, and can choose the wrong order."], "caution": "Some of these results are doubtful; see the notes after them.", "structure": {"cell": {"a": 6.089}, "sites": [["Mo", "4a", 0, 0, 0], ["Mn", "4c", 0.25, 0.25, 0.25], ["Ru", "4d", 0.75, 0.75, 0.75], ["Al", "4b", 0.5, 0.5, 0.5]], "relaxed_in": "r²SCAN", "starting_structure": "a calculated one from the Open Quantum Materials Database"}, "values": {"neel_temperature_K": null, "mean_field_temperature_K": null, "curie_weiss_temperature_K": -1150, "model_keeps_the_order": false, "magnon_bandwidth_meV": null, "mean_spins_with_what_they_induce_μB": {"Mn": 3.01}, "chief_couplings": [{"pair": "Mn–Mn", "distance_Å": 4.31, "neighbours": 4, "spins": "parallel", "J_meV": -36.2}, {"pair": "Mn–Mn", "distance_Å": 4.31, "neighbours": 8, "spins": "opposed", "J_meV": -25.7}, {"pair": "Mn–Mn", "distance_Å": 6.09, "neighbours": 4, "spins": "parallel", "J_meV": 15.4}, {"pair": "Mn–Mn", "distance_Å": 6.09, "neighbours": 2, "spins": "parallel", "J_meV": 10.9}, {"pair": "Mn–Mn", "distance_Å": 7.46, "neighbours": 8, "spins": "parallel", "J_meV": -2.4}, {"pair": "Mn–Mn", "distance_Å": 7.46, "neighbours": 16, "spins": "opposed", "J_meV": -0.6}, {"pair": "Mn–Mn", "distance_Å": 8.61, "neighbours": 8, "spins": "parallel", "J_meV": 1.9}, {"pair": "Mn–Mn", "distance_Å": 8.61, "neighbours": 4, "spins": "parallel", "J_meV": 1.1}]}, "ground_state": {"method": "r²SCAN", "program": "dft", "energy_above_hull_meV_per_atom": 165, "magnetic_order": "antiferromagnetic"}, "notes_on_the_results": {"notes": ["In this calculation it is a metal. The moment on Ru (0.23 μB) counts as induced, and not as a spin. Induced moments are by Hirshfeld's partitioning.", "All of one atom's couplings add up to: Mn +152 meV. In such a sum each counts as positive where it favours this order. The model fades them out between 12 and 24 Å, and each sum is of the faded ones, though the chief couplings are given whole. Pairs that the crystal's symmetry relates have different couplings in this order, which no Heisenberg model on a rigid lattice would give. The couplings are therefore averaged, and then add up to: Mn +249 meV. In the model, parallel spins lie 273 meV per spin above this order, with the structure held.", "In the model this order is stable against every small turn, so no spiral, canting or other order lies lower. That is for the averaged couplings. With those that were calculated, a small turn lowers this order's energy markedly, so a canted state or another order may lie lower.", "In a classical Monte Carlo (UppASD) it orders at 714 K, against 965 K in mean field. Couplings that oppose this order cancel 36% of those that favour it. The Monte Carlo's figure is sensitive to errors in that share.", "Magnons, by UppASD's linear spin-wave theory without anisotropy: their band is 222 meV wide, and long waves travel at 120 km/s in the fastest direction. The long waves' speed in the slowest direction couldn't be settled. The higher magnons would be broadened by the electrons' spin flips.", "Since the couplings that were calculated leave this order far from stable, neither its ordering temperatures nor its magnons count as values.", "The response is on a k-mesh of 864 points, with a smearing of 0.1 eV.", "A metal's distant couplings converge slowly. In our test on 142 metals of up to 16 atoms, by the force theorem, a k-mesh 1.5 times as fine, with the couplings faded out by 36 Å, changed the mean-field temperature by a median 1%. It changed those stiffnesses and magnon speeds that we would give as values by a median 3%, and one in ten by over 14%, and it reversed the order's stability against small turns in 9 of the metals."]}, "run_times": {"this_property": ["r²SCAN single point (8 atoms, 150 k-points, spin-polarised, light settings): 9 s on 4 vCPUs (AMD EPYC).", "r²SCAN single point with exchange couplings (8 atoms, 864 k-points, spin-polarised): 13 min on 8 vCPUs (Intel Xeon).", "UppASD, classical Heisenberg Monte Carlo temperature scan with the model's ground state and spin waves (2 spins and 1,054 couplings per cell, supercells of some thousands of spins): 7.4 min on 2 vCPUs (AMD EPYC).", "Together these used 2.0 vCPU-hours."]}}